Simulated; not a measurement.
{"formula": "Y2NiPdO6", "space_group": "P2_1/c", "property": "band gap", "method": {"name": "HSE06, without phonons or spin–orbit coupling", "program": "dft", "known_error": "In our tests on 44 magnetic insulators of 3d metals, HSE06 missed the measured gap, mostly an edge of absorption, by 0.7 eV on average, and was usually too wide."}, "notes": ["Whether the gap is direct is judged in the zone of the magnetic cell, which is twice as large as the crystal's primitive cell and folds its bands.", "Excitations within a partly filled d shell can absorb light far below this gap.", "The remaining notes are on the crystal's structure and ground state.", "r²SCAN+U can choose the wrong magnetic order, or give one to a crystal that really has none."], "values": {"band_gap_eV": 2.91, "gap_type": "indirect", "least_direct_gap_eV": 3.04, "sizes_of_the_largest_moments_within_atomic_spheres_μB": {"Ni": 1.66}}, "structure": {"cell": {"a": 5.266, "b": 5.668, "c": 9.22, "beta": 124.71}, "sites": [["Y", "4e", 0.2261, 0.0774, 0.7492], ["Ni", "2a", 0, 0, 0], ["Pd", "2d", 0.5, 0, 0.5], ["O", "4e", 0.1304, 0.1909, 0.442], ["O", "4e", 0.2568, 0.6972, 0.4399], ["O", "4e", 0.371, 0.044, 0.2512]], "relaxed_in": "r²SCAN+U (U = 2.4 eV on Ni)", "starting_structure": "a calculated one from the Alexandria database"}, "ground_state": {"method": "r²SCAN+U", "program": "dft", "energy_above_hull_meV_per_atom": 4, "band_gap_eV": 1.81, "magnetic_order": "antiferromagnetic"}, "run_times": {"this_property": ["HSE06 single point with band energies (40 atoms, 18 k-points, bands at 7 k-points, spin-polarised): 2.0 min on 32 vCPUs (AMD EPYC)."]}}